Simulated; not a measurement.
{"formula": "La2FeAl3", "space_group": "P6_3/mmc", "property": "plasma frequency and Fermi velocity", "method": {"name": "r²SCAN", "program": "The DFT code and BoltzTraP2 26.3.1", "known_error": "In our tests on 28 metals, its plasma frequencies missed the measured ones by 13% in the median and were mostly too high, most of all in the magnets Fe and FeSn, at 1.7 and 2.6 times the measured."}, "notes": ["BoltzTraP2 interpolated the bands from 9120 irreducible k-points. The sums over the Fermi surface are at 300 K, without spin–orbit coupling, averaged over magnetic domains. The plasma frequency is Drude's, unscreened. All electrons are taken to have one mean free path λ, which isn't calculated. Correlations that make electrons heavier are left out.", "These are the figures of the magnetic order that is given, and can change much with that order.", "The remaining notes are on the crystal's structure and ground state.", "r²SCAN puts the magnetic metals Cr, Fe and Co too low in energy beside many of their compounds, so one that has been made can seem unstable, most of all where that element is among its competing phases.", "r²SCAN can give a metal moments that are too large, or that the real one lacks, and can choose the wrong order."], "caution": "The crystal's structure or ground state is in some doubt; see the notes after the results.", "values": {"plasma_frequency_eV": 2.17, "rms_fermi_velocity_1e5_m_per_s": 2.37, "resistivity_times_mean_free_path_1e-16_ohm_m2": 28.0}, "structure": {"cell": {"a": 5.804, "c": 8.891}, "sites": [["La", "4f", "1/3", "2/3", 0.0625], ["Fe", "2a", 0, 0, 0], ["Al", "6h", 0.8402, 0.6804, 0.25]], "relaxed_in": "r²SCAN", "starting_structure": "a calculated one from the Alexandria database"}, "ground_state": {"method": "r²SCAN", "program": "dft", "energy_above_hull_meV_per_atom": 79, "magnetic_order": "antiferromagnetic"}, "notes_on_the_results": {"notes": ["On their own k-mesh, these sums have 0.69 states per eV and atom at the Fermi level.", "The resistivity times λ is 31.0 × 10⁻¹⁶ Ω m² in the ab plane and 23.4 along c, with a harmonic mean of 28.0.", "The remaining notes are on the crystal's structure and ground state.", "A non-collinear magnetic order, of which none was calculated, is likely to be lower."]}, "run_times": {"this_property": ["r²SCAN single point with band energies, 43 runs (24 atoms, 300 k-points, spin-polarised): from 77 s (bands at 36 k-points) to 3.6 min (bands at 418 k-points) on 16 vCPUs (AMD EPYC), summing to 1.8 h.", "BoltzTraP2, band interpolation and Boltzmann transport, 5 runs (24 atoms, 28 bands): from 4 s (36 irreducible k-points) to 14 s (1,260 irreducible k-points) on 4 vCPUs (AMD EPYC), summing to 33 s.", "BoltzTraP2, band interpolation and Boltzmann transport, 2 runs (24 atoms, 28 bands): 54 s (3,344 irreducible k-points) and 6.0 min (9,120 irreducible k-points) on 32 vCPUs (AMD EPYC).", "Together these used 32 vCPU-hours."]}}